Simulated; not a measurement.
{"formula": "RaSr2F6", "space_group": "I4/mmm", "property": "relaxed structure and formation energy", "method": {"name": "r²SCAN", "program": "dft", "known_error": "On oxides and halides in our tests, it missed measured formation enthalpies by 0.07 eV per atom and volumes by 1% on average."}, "notes": ["A learned potential took the relaxation's first steps, and DFT finished it. No distortion of lower symmetry was looked for, except any that an order of spins or orbitals brings, so the crystal may be unstable against one.", "The values with spin–orbit coupling rest on a further run, with no atom moved. All the others leave it out.", "The hull is built from a list of measured and predicted phases of these elements, in the same method. Most of those were relaxed by a learned potential and then loosely by DFT, which in a few left the potential's cell as it was.", "A label such as F1 counts that element's sites, in the structure's order.", "The formation energy is relative to bcc Ra, fcc Sr (ferromagnetic in r²SCAN, unlike the real metal; the moments lower that metal by about 8 meV per Sr atom) and F₂ molecules.", "Our list of phases has no other structure of this formula, so none was compared.", "Nearly all the compounds of Ra from which the hull is built are copies of like elements' compounds, so a missing competing phase is likelier than usual.", "Radium has no stable isotope, so this crystal is radioactive.", "The gap of a halide in r²SCAN is typically 25 to 35% too narrow, by our tests.", "With spin–orbit coupling a gap in r²SCAN is usually too narrow, so it needn't be nearer the real one than the gap without."], "structure": {"cell": {"a": 4.207, "c": 18.224}, "sites": [["Ra", "2a", 0, 0, 0], ["Sr", "4e", 0, 0, 0.3277], ["F", "4d", 0, 0.5, 0.25], ["F", "8g", 0, 0.5, 0.0938]], "relaxed_in": "r²SCAN", "before_relaxation": {"source": "a guess, made by putting other elements into another crystal's structure, with its cell estimated from like compounds, by learned potentials and a fit to DFT's volumes", "space_group": "I4/mmm", "cell": {"a": 4.21, "c": 18.103}, "sites": [["Ra", "2a", 0, 0, 0], ["Sr", "4e", 0, 0, 0.326], ["F", "4d", 0, 0.5, 0.25], ["F", "8g", 0, 0.5, 0.0938]]}}, "values": {"formation_energy_eV_per_atom": -4.156, "energy_above_hull_meV_per_atom": 28, "cohesive_energy_eV_per_atom": 5.3, "band_gap_eV": 6.64, "gap_is_direct": false, "least_direct_gap_eV": 6.87, "density_g_per_cm3": 5.31, "volume_Å3_per_atom": 17.92, "magnetic_order": "none", "formation_energy_with_spin_orbit_eV_per_atom": -4.156, "band_gap_with_spin_orbit_eV": 6.49, "least_direct_gap_with_spin_orbit_eV": 6.73, "dimensions_of_bonding": 3, "is_polar": false, "nearest_neighbours_Å": {"Sr–F": 2.54, "Ra–F": 2.71}, "neighbours": {"Ra": "8 F at 2.71 Å [RaF₈ cube]", "Sr": "8 F at 2.54 Å [SrF₈ cube]", "F1": "4 Sr at 2.54 Å", "F2": "2 Sr at 2.54 Å and 2 Ra at 2.71 Å"}, "lowest_mixture_of_other_formulas": [{"formula": "SrF2", "space_group": "Fm-3m", "share_of_atoms": 0.667, "formation_energy_eV_per_atom": -4.24, "structure_is_from": "the Materials Project"}, {"formula": "RaF2", "space_group": "Fm-3m", "share_of_atoms": 0.333, "formation_energy_eV_per_atom": -4.072}], "energy_above_that_mixture_meV_per_atom": 28}, "notes_on_the_results": {"notes": ["Through its 8 F, Ra shares edges with 4 Ra and 8 Sr. Through its 8 F, Sr shares edges with 4 Ra and 8 Sr.", "The relaxed crystal is itself among the listed phases, one built by analogy with a form of BaSr₂F₆.", "No moments survive from a start with parallel spins.", "The band gap is indirect, from the zone-boundary point k = (0.5, 0, 0.5) to Γ. The least direct gap lies at Γ. Here k is in the reciprocal axes of the conventional cell."]}, "run_times": {"relaxation_and_ground_state": ["The learned potential PET-MAD, first guess at the structure, which DFT may not use (9 atoms): 12 s on 4 vCPUs (AMD EPYC).", "r²SCAN single point, 3 runs (9 atoms): from 5 s (75 k-points) to 19 s (64 k-points, spin-polarised) on 4 vCPUs (Intel Xeon), summing to 37 s.", "r²SCAN relaxation (9 atoms, 64 k-points, 5 steps): 20 s on 4 vCPUs (Intel Xeon).", "r²SCAN single point with band energies, 2 runs (9 atoms, 64 k-points): 6 s (bands at 19 k-points) and 14 s (bands at 55 k-points) on 4 vCPUs (Intel Xeon).", "r²SCAN+SOC single point with band energies (9 atoms, 75 k-points, bands at 8 k-points): 25 s on 4 vCPUs (Intel Xeon).", "r²SCAN+SOC single point with band energies (9 atoms, 75 k-points, with a search for the band edges over many further k-points): 77 s on 16 vCPUs (Intel Xeon).", "Together these used 28 vCPU-minutes."]}}